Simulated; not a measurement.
{"formula": "Ba3Rh6PtB2", "space_group": "R-3m", "property": "optical response and colour of a metal", "method": {"name": "r²SCAN", "program": "dft", "known_error": "In our tests on 21 metals, its reflectance near 633 nm missed the measured one by 4 percentage points in the median, but by 19 to 28 in copper, TiN and AuAl₂, and in an earlier test by 38 in VN."}, "notes": ["The spectrum is that of independent particles, without local fields or spin–orbit coupling. The free electrons' damping isn't calculated, but taken as 0.1 eV. The transitions between bands are smeared by 0.1 eV, and their lifetimes, which would smooth peaks and dips, are left out.", "A reflectance is a flat surface's at normal incidence, and the colour is that of its mirror reflection in daylight. They and ε are means over polarisations. The film is free-standing and has that mean ε, and the sunlight is AM1.5G. The sphere is far smaller than the wavelength, and a value for a range is a mean over photon energy.", "The lowest plasmon is taken as the first energy at which ε₁ rises through zero with an ε₂ under 2, or under 5 if that zero is sharp. The strongest peak of energy loss can lie far higher. Over 8 eV ε₁ often grazes zero, so the plasmon can be many eV wide, and another zero could have counted. Its energy hasn't been tested against measurement."], "values": {"unscreened_plasma_energy_of_free_electrons_eV": 3.21, "least_unscreened_plasma_energy_over_polarisations_eV": 3.03, "polarisation_of_plasmon_and_onset": "along c", "lowest_plasmon_eV": 11.2, "interband_onset_eV": null, "reflectance_percent": {"450 nm": 43, "550 nm": 47, "633 nm": 51, "650 nm": 52}, "permittivity_at_633_nm": {"ε1": -1.6, "ε2": 14}, "interband_ε2": {"0.5 eV": 84, "0.75 eV": 56, "1 eV": 45, "1.25 eV": 28, "1.5 eV": 18, "2 eV": 14, "3 eV": 11, "5 eV": 8.0}, "plasmonic_quality_−ε1/ε2_at_633_nm": 0.11, "colour_CIELAB": {"L*": 74, "a*": 2, "b*": 4, "C*": 5}, "sunlight_absorbed_by_an_opaque_piece_percent": 43, "daylight_through_a_10_nm_film_percent": 33, "width_of_hyperbolic_range_eV": 0.0, "absorption_of_a_small_sphere_in_water_um2_per_um3": {"400 to 700 nm": 19, "700 to 1350 nm": 5.9}, "mean_interband_ε2_from_800_to_2500_nm": 43}, "structure": {"cell": {"a": 5.645, "c": 22.967}, "sites": [["Ba", "3a", 0, 0, 0], ["Ba", "6c", 0, 0, 0.1443], ["Rh", "18h", 0.1596, 0.8404, 0.396], ["Pt", "3b", 0, 0, 0.5], ["B", "6c", 0, 0, 0.3295]], "relaxed_in": "r²SCAN", "starting_structure": "a calculated one from the Open Quantum Materials Database"}, "ground_state": {"method": "r²SCAN", "program": "dft", "energy_above_hull_meV_per_atom": 0, "magnetic_order": "none"}, "notes_on_the_results": {"notes": ["The free electrons' plasma energy is 3.21 eV (3.0 across c and 3.5 along c). The plasmon is given for light polarised along c, where the crystal conducts best. That polarisation's ε₁ first rises through zero at 0.33 eV, but with an ε₂ of 159 that is too damped to count as a plasmon. The lowest zero that is sharp, or has little loss, is the plasmon at 11.20 eV.", "For light polarised along c, the ε₂ of the transitions between bands is already over 1 at 0.3 eV, the lowest energy that is looked at, so no onset is given. A clear window, in which it stays under 1 just above the plasmon, is looked for only where the plasmon lies under 5 eV.", "At 633 nm, by axis, ε is 0.11 + 16i across c and −5.0 + 12i along c. Depending on the polarisation, it reflects 49% across c and 56% along c, a contrast of 6 points by the unrounded values.", "The absorption of a small sphere of it in water has no strong, clear peak between 0.5 and 5 eV, but rises to 62 μm² per μm³ by 5 eV. The sphere's plasmon needs ε₁ near −3.5 and a small ε₂.", "From 1.91 eV to 2.38 eV, ε₁ is negative for one polarisation and positive for another, and that is the widest of several such stretches. But to count as hyperbolic it has to be larger in size than ε₂ in both, and no such range is 0.05 eV wide. Within that stretch it comes nearest at 2.20 eV, where ε is 0.99 + 14i across c and −2.2 + 11i along c."]}, "run_times": {"this_property": ["r²SCAN single point with independent-particle optics (12 atoms, 320 k-points, 192 bands, k·p interpolation between the k-points): 2.2 min on 4 vCPUs (AMD EPYC)."]}}